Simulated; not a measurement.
{"formula": "Ba4PdTi2O10", "space_group": "Cmce", "property": "band gap", "method": {"name": "HSE06, without phonons or spin–orbit coupling, but for the values that name the coupling", "program": "dft", "known_error": "We have no test on such crystals, and in our tests on nine compounds of Pd, Pt or Ir without moments, none an oxide, fluoride or chloride, HSE06 missed the measured gap by 0.3 eV on average, either way."}, "notes": ["If this gap lies between the filled and the empty d levels of Pd, excitations within that shell can absorb light far below it.", "Coordinates of k are in the reciprocal axes of the conventional cell."], "structure": {"cell": {"a": 5.783, "b": 13.387, "c": 13.096}, "sites": [["Ba", "8f", 0, 0.0313, 0.3599], ["Ba", "8f", 0, 0.2348, 0.1036], ["Pd", "4a", 0, 0, 0], ["Ti", "8f", 0, 0.1356, 0.845], ["O", "8e", 0.25, 0.3768, 0.25], ["O", "8f", 0, 0.0353, 0.1502], ["O", "8f", 0, 0.2312, 0.3539], ["O", "16g", 0.2253, 0.1079, 0.962]], "relaxed_in": "r²SCAN", "starting_structure": "a guess, made by putting other elements into another crystal's structure, and relaxing or resizing it with learned potentials"}, "values": {"band_gap_eV": 3.61, "gap_type": "direct", "valence_top_at": "zone-boundary point k = (0, 1, 0)", "conduction_bottom_at": "zone-boundary point k = (0, 1, 0)", "least_direct_gap_eV": 3.61, "band_gap_with_spin_orbit_eV": 3.62}, "ground_state": {"method": "r²SCAN", "program": "dft", "energy_above_hull_meV_per_atom": 0, "band_gap_eV": 2.31, "magnetic_order": "none"}, "notes_on_the_results": {"notes": ["The gap with spin–orbit coupling is HSE06's, plus the 0.01 eV that the coupling adds to the gap in r²SCAN on this structure."]}, "run_times": {"this_property": ["HSE06 single point with band energies (34 atoms, 24 k-points, bands at 3 k-points): 46 s on 32 vCPUs (AMD EPYC).", "r²SCAN+SOC single point with band energies (34 atoms, 16 k-points, with a search for the band edges over many further k-points): 32 s on 16 vCPUs (AMD EPYC).", "Together these used 33 vCPU-minutes.", "Of these, the runs added for a study of the band edges with spin–orbit coupling (methods run: r²SCAN+SOC) used 8.5 vCPU-minutes.", "A calculation may also rest on runs that weren't added for it."]}}